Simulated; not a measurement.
{"formula": "Mg8Zn3Ga2", "space_group": "Cmmm", "property": "electric field gradients and quadrupole couplings", "method": {"name": "r²SCAN", "program": "dft", "known_error": "In our tests on 74 crystals, 83 quadrupole couplings of various elements lay typically 10% from the measured ones, and within 25% four times in five, though small ones can be far off."}, "notes": ["The gradients are for atoms at rest. Vzz is the tensor's principal value of largest size. A coupling is the size of eQVzz/h, for the isotope's tabulated quadrupole moment Q (Stone, IAEA, INDC(NDS)-0833, 2021). A site's number counts its element's sites in the structure's order."], "caution": "Some of these results are doubtful; see the notes after them.", "structure": {"cell": {"a": 9.034, "b": 13.281, "c": 4.482}, "sites": [["Mg", "4i", 0, 0.1192, 0], ["Mg", "4i", 0, 0.3597, 0], ["Mg", "8q", 0.2485, 0.3694, 0.5], ["Zn", "2c", 0.5, 0, 0.5], ["Zn", "4g", 0.2674, 0, 0], ["Ga", "4j", 0, 0.242, 0.5]], "relaxed_in": "r²SCAN", "starting_structure": "a calculated one from the Alexandria database"}, "values": {"sites": {"Mg1": {"Vzz_1e21_V_per_m2": -0.23, "asymmetry": 0.29, "isotope": "25Mg", "quadrupole_coupling_size_MHz": 1.09, "highest_NQR_line_MHz": 0.322}, "Mg2": {"Vzz_1e21_V_per_m2": -0.81, "asymmetry": 0.82, "isotope": "25Mg", "quadrupole_coupling_size_MHz": 3.9, "highest_NQR_line_MHz": 1.06}, "Mg3": {"Vzz_1e21_V_per_m2": -0.94, "asymmetry": 0.05, "isotope": "25Mg", "quadrupole_coupling_size_MHz": 4.51, "highest_NQR_line_MHz": 1.35}, "Zn1": {"Vzz_1e21_V_per_m2": 2.44, "asymmetry": 0.18, "isotope": "67Zn", "quadrupole_coupling_size_MHz": 7.2, "highest_NQR_line_MHz": 2.15}, "Zn2": {"Vzz_1e21_V_per_m2": -3.13, "asymmetry": 0.21, "isotope": "67Zn", "quadrupole_coupling_size_MHz": 9.24, "highest_NQR_line_MHz": 2.75}, "Ga": {"Vzz_1e21_V_per_m2": 3.73, "asymmetry": 0.09, "Vzz_axis": "along b", "isotope": "69Ga", "quadrupole_coupling_size_MHz": 15.4, "highest_NQR_line_MHz": 7.72}}}, "ground_state": {"method": "r²SCAN", "program": "dft", "energy_above_hull_meV_per_atom": 78, "magnetic_order": "none"}, "notes_on_the_results": {"notes": ["At Ga, a coarser mesh of k-points changes the gradient by 7%.", "By Löwdin's projections, Ga's p orbital along the axis of Vzz holds 1.27 electrons, and the two across it 1.37 each on average. These counts move charge from anions to cations, so they compare only between sites with like neighbours, and to about 0.03 electron. In our tests an imbalance of under 0.2 electron followed the gradient poorly.", "At Mg1, Mg2, Mg3, Zn1 and Zn2, a coarser mesh of k-points may change the gradient by up to a quarter, or by 0.04 × 10²¹ V/m² where it is small.", "Where the asymmetry is near 1, Vzz's sign and axis say little."]}, "run_times": {"this_property": ["r²SCAN single point with electric field gradients, 2 runs (13 atoms): 12 s (324 k-points) and 16 s (686 k-points) on 16 vCPUs (AMD EPYC).", "r²SCAN single point (13 atoms, 336 k-points): 13 s on 16 vCPUs (AMD EPYC).", "Together these used 11 vCPU-minutes."]}}